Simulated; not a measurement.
{"formula": "MgMn5S8", "space_group": "I-4m2", "property": "relaxed structure and formation energy", "method": {"name": "r²SCAN", "program": "dft", "known_error": "On magnetic metals in our tests, it missed measured formation enthalpies by 0.08 eV per atom and volumes by 2% on average. Its competing phases and elements may have used any of our builds. Put on one zero, their energies agreed within 0.13 meV per atom in nine of ten, but about one magnetic run in fifty ended in another state."}, "notes": ["A learned potential took the relaxation's first steps, and DFT finished it. No distortion of lower symmetry was looked for, except any that an order of spins or orbitals brings, so the crystal may be unstable against one.", "The hull is built from a list of measured and predicted phases of these elements, in the same method. Most of those were relaxed by a learned potential and then loosely by DFT, which in a few left the potential's cell as it was.", "In our tests the cohesive energies of 22 transition metals missed by 0.4 eV per atom on average, and a compound carries its elements' errors in proportion.", "The states at the Fermi level are averaged over about 0.1 eV.", "A label such as Mn1 counts that element's sites, in the structure's order.", "The formation energy is relative to hcp Mg, antiferromagnetic δ-Mn (lower in r²SCAN than its usual form) and orthorhombic S₈.", "Our list of phases has no other structure of this formula, so none was compared.", "Without a U, r²SCAN can turn an insulating sulfide or selenide with moments into a metal, as r²SCAN did GaV₄S₈ in our tests, though most such metals had no gap in HSE06 either.", "r²SCAN can give a metal moments that are too large, or that the real one lacks, and can choose the wrong order.", "r²SCAN's large moments on Mn made several metals' volumes over 5% too large in our tests."], "caution": "Some of these results are doubtful; see the notes after them.", "values": {"formation_energy_eV_per_atom": -1.007, "energy_above_hull_meV_per_atom": 48, "cohesive_energy_eV_per_atom": 3.97, "band_gap_eV": 0.0, "states_at_fermi_level_per_eV_per_atom": 0.31, "unenhanced_sommerfeld_coefficient_mJ_per_K2_per_mol_of_atoms": 0.74, "density_g_per_cm3": 3.46, "volume_Å3_per_atom": 19.03, "magnetic_order": "ferrimagnetic", "kind_of_order_is_decided_in_this_method": false, "net_moment_μB_per_formula_unit": 4.72, "dimensions_of_bonding": 3, "is_polar": false, "nearest_neighbours_Å": {"Mn–S": 2.35, "Mg–S": 2.42}, "neighbours": {"Mg": "4 S at 2.42 Å [MgS₄ tetrahedron, angles 106 to 116°]", "Mn1": "4 S at 2.38 Å [MnS₄ tetrahedron, angles 106 to 116°]", "Mn2": "6 S at 2.35 to 2.51 Å [MnS₆ octahedron, angles 84 to 96°]", "S1": "4 Mn (1 at 2.36, 1 at 2.38 and 2 at 2.51 Å)", "S2": "3 Mn (1 at 2.35 and 2 at 2.49 Å) and 1 Mg at 2.42 Å"}, "shortest_distances_of_other_pairs_Å": {"Mn–Mn": 3.56}, "lowest_mixture_of_other_formulas": [{"formula": "MnS", "space_group": "F-43m", "share_of_atoms": 0.429, "formation_energy_eV_per_atom": -1.12, "structure_is_from": "the Materials Project"}, {"formula": "MnS2", "space_group": "P-3m1", "share_of_atoms": 0.429, "formation_energy_eV_per_atom": -0.782, "structure_is_by_analogy": true}, {"formula": "MgS", "space_group": "Fm-3m", "share_of_atoms": 0.143, "formation_energy_eV_per_atom": -1.677, "structure_is_from": "the Materials Project"}], "energy_above_that_mixture_meV_per_atom": 48}, "structure": {"cell": {"a": 7.434, "c": 9.643}, "sites": [["Mg", "2a", 0, 0, 0], ["Mn", "2c", 0, 0.5, 0.25], ["Mn", "8i", 0.2504, 0, 0.3751], ["S", "8i", 0.2273, 0, 0.6197], ["S", "8i", 0.2763, 0, 0.1323]], "relaxed_in": "r²SCAN", "before_relaxation": {"source": "a calculated one from the Alexandria database", "space_group": "F-43m", "cell": {"a": 10.267}, "sites": [["Mg", "4a", 0, 0, 0], ["Mn", "4c", 0.25, 0.25, 0.25], ["Mn", "16e", 0.6262, 0.6262, 0.6262], ["S", "16e", 0.3842, 0.3842, 0.3842], ["S", "16e", 0.8637, 0.8637, 0.8637]]}}, "notes_on_the_results": {"notes": ["The crystal's relaxation began in space group F-43m with 14 atoms in the primitive cell, and didn't keep that symmetry.", "Through its 4 S, Mg shares corners with 12 Mn. Through its 4 S, Mn1 shares corners with 12 Mn (Mn–S–Mn 118 to 124°). Through its 6 S, Mn2 shares edges with 6 Mn, and corners with 3 Mg and 3 Mn (Mn–S–Mn 118 to 124°).", "The MnS in the mixture lies 45 meV per atom below its usual form, which is in space group Fm-3m (COD 9008675).", "The magnetic order is undecided, since the lowest states are too close to rank with confidence.", "Against the structure on which the magnetic orders were first compared, the lowest one's relaxation strains the crystal by up to 6.3% and shifts atoms by up to 0.06 Å."]}, "run_times": {"relaxation_and_ground_state": ["The learned potential PET-OMat, first guess at the structure, which DFT may not use (14 atoms): 8 s on 4 vCPUs (AMD EPYC).", "r²SCAN single point, 5 runs (14 atoms, spin-polarised): from 15 s (4×4×4 k-mesh) to 30 s (7×7×7 k-mesh) on 4 vCPUs (AMD EPYC), summing to 1.9 min.", "r²SCAN single point, 15 runs (spin-polarised): from 8 s (14 atoms, 6×6×6 k-mesh, light settings) to 26 s (28 atoms, 108 k-points, light settings) on 16 vCPUs (AMD EPYC), summing to 3.6 min.", "r²SCAN relaxation, 4 runs (14 atoms, spin-polarised): from 12 s (6×6×6 k-mesh, 5 steps) to 25 s (5×5×5 k-mesh, 9 steps) on 16 vCPUs (AMD EPYC), summing to 67 s.", "r²SCAN single point with band energies (14 atoms, 7×7×7 k-mesh, bands at 153 k-points, spin-polarised): 42 s on 16 vCPUs (AMD EPYC).", "Together these used 95 vCPU-minutes."]}}